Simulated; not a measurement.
{"material": "amorphous Ge₄₇Te₅₃ oxide", "family": "optical oxide films and glasses", "design": {"base": "Te", "second": "Ge", "second_percent": 47, "third": null, "third_percent": 0, "fourth": null, "fourth_percent": 0}, "nominal_atomic_percent": {"Ge": 15.67, "O": 66.67, "Te": 17.67}, "method": "One cell of this glass, which learned potentials quenched from the melt and DFT then relaxed. One cell's values scatter about the glass's. Springs kept the hot anions from pairing. So fast a quench leaves more disorder than a real glass has, and the composition may really crystallise or unmix. VASP then calculated the cells in r²SCAN+rVV10 at one k-point, without spin. A cell counts as relaxed if no force is over 0.15 eV/Å. A learned potential proposes how the ions follow a strain or a field, and directions in which it slides are pinned. That can leave one cell's modulus a fifth too high. The moduli are Voigt's averages, an upper bound. Neighbours are counted within 1.32 times the cation's usual distance to its three nearest anions, and their means are over the cations. The mean bond length averages each kind of bond's median. The formation energy is from the elements' crystals and molecules, whose runs had their own cutoff and k-meshes, with no correction. The electrons' responses are plain r²SCAN's. The spectrum is of independent electrons on a finer mesh, with the empty bands raised by HSE06's shift. Tauc's line is fitted where α is 30,000 to 200,000 per cm, and no gap is given where it ends well below the cells' lowest transitions. The index is at 633 nm, from ε∞ in a finite field, with that spectrum's dispersion.", "check_against_measurements": {"summary": "Against measurements on dense films and bulk glasses of oxides and oxynitrides, this method's mean error, and its root-mean-square error in a change, were: density 1% low and 5% (45 cases); Young's modulus 18% low and 21% (29 cases); index 1% high and 3% (34 cases); dielectric constant κ 3% low and 37% (76 cases); Tauc gap 13% low and 23% (31 cases, and 1 with no value). Over amorphous materials of all sorts, they were 1% high and 2% for 50 bond lengths, and 1% high and 13% for 53 coordination numbers. No formation energy or thermal conductivity was compared.", "properties": {"density": {"bar": "met", "least_change_taken_as_resolved": "12%"}, "Young's modulus": {"bar": "missed, with an error in a change of 21% (23% among films), against a bar of 11% and 64% for predicting no change", "least_change_taken_as_resolved": "26%"}, "refractive index": {"bar": "missed, with an error in a change of 4.1% among films, against a bar of 3.5% and 19% for predicting no change", "least_change_taken_as_resolved": "7%"}, "dielectric constant κ": {"bar": "missed, with an error in a change of 37% (45% among films), against a bar of 15% and 90% for predicting no change", "least_change_taken_as_resolved": "57%"}, "Tauc gap": {"bar": "missed, with an error in a change of 23%, against a bar of 9% and 39% for predicting no change", "least_change_taken_as_resolved": "26%"}, "mean bond length": {"bar": "missed, with an error in a change of 2.7% among films, against a bar of 2% and 22% for predicting no change", "least_change_taken_as_resolved": "4%"}, "mean coordination number": {"bar": "missed, with an error in a change of 13% (15% among films), against a bar of 10% and 69% for predicting no change", "least_change_taken_as_resolved": "17%"}}}, "atoms_in_the_cell": {"Ge": 16, "O": 68, "Te": 18}, "density_g_per_cm3": 4.97, "youngs_modulus_gpa": 53.257, "mean_coordination": 4.118, "mean_bond_length_angstrom": 1.868, "formation_energy_ev_per_atom": -1.378, "bulk_modulus_gpa": 35.196, "shear_modulus_gpa": 21.34, "failures": [], "structure_from_the_learned_potential": {"cubic_cell_side_angstrom": 11.447, "positions_angstrom": {"Ge": [[4.015, 8.648, 10.328], [1.589, 1.314, 10.833], [9.027, 3.209, 9.075], [4.756, 4.616, 7.513], [9.217, 9.743, 1.002], [8.835, 10.044, 7.282], [6.394, 4.791, 10.329], [10.034, 1.438, 11.435], [2.84, 6.925, 8.015], [7.971, 11.365, 3.27], [5.855, 2.259, 5.848], [4.146, 0.441, 0.863], [9.8, 5.886, 8.084], [3.201, 10.439, 3.57], [1.272, 10.198, 9.095], [0.29, 9.479, 6.153]], "O": [[1.677, 1.676, 5.663], [10.321, 4.418, 8.897], [3.436, 7.107, 9.646], [2.363, 2.952, 2.154], [3.714, 3.042, 7.528], [8.113, 9.806, 2.421], [5.771, 9.179, 6.411], [9.628, 8.242, 0.151], [8.449, 2.905, 7.443], [3.976, 8.307, 0.614], [7.922, 3.904, 10.258], [9.194, 6.12, 3.481], [8.39, 8.859, 5.98], [2.869, 9.78, 9.671], [1.572, 9.98, 7.336], [11.181, 6.38, 1.614], [3.184, 5.391, 7.262], [10.892, 1.563, 7.294], [8.054, 5.678, 7.79], [4.118, 8.718, 3.409], [9.615, 1.734, 9.764], [3.346, 8.111, 6.806], [6.868, 6.75, 4.922], [1.212, 8.201, 0.457], [5.675, 1.257, 7.27], [2.55, 0.733, 3.442], [6.887, 0.89, 2.319], [6.986, 10.896, 4.651], [7.079, 1.249, 11.008], [0.438, 5.316, 3.942], [10.645, 9.507, 2.279], [4.45, 4.335, 2.745], [5.664, 4.051, 6.093], [6.849, 4.597, 3.572], [4.661, 1.796, 4.624], [4.417, 10.83, 2.278], [4.968, 10.807, 11.182], [5.725, 6.859, 2.27], [1.077, 6.806, 7.907], [0.227, 2.032, 0.223], [9.087, 2.332, 1.146], [7.56, 9.85, 11.443], [3.472, 10.534, 5.319], [5.665, 4.576, 0.396], [10.368, 6.114, 6.417], [5.408, 4.077, 9.07], [5.446, 6.353, 7.609], [9.485, 3.728, 4.151], [0.478, 4.046, 6.447], [11.384, 10.733, 4.983], [9.559, 0.485, 3.603], [3.071, 0.501, 7.963], [10.509, 9.643, 7.368], [8.088, 9.74, 8.792], [2.438, 0.273, 0.519], [9.997, 11.186, 0.346], [7.444, 2.162, 5.147], [9.751, 7.283, 9.091], [8.503, 0.244, 6.847], [1.654, 9.782, 3.091], [5.572, 8.971, 9.553], [4.769, 2.049, 1.008], [2.503, 5.787, 1.343], [0.036, 9.195, 9.788], [0.53, 7.992, 5.329], [2.706, 2.396, 10.081], [0.78, 0.321, 9.611], [6.734, 6.512, 10.104]], "Te": [[5.317, 8.762, 1.91], [7.09, 2.343, 1.089], [11.106, 7.549, 10.637], [0.025, 11.003, 3.071], [0.807, 6.04, 5.949], [1.416, 7.194, 2.041], [8.235, 5.104, 4.87], [6.95, 7.21, 8.339], [6.704, 10.747, 10.06], [1.101, 2.473, 7.3], [10.493, 4.806, 2.768], [3.546, 4.021, 1.077], [2.865, 2.435, 4.183], [5.329, 5.77, 3.803], [6.84, 8.941, 4.869], [3.962, 9.934, 7.013], [9.249, 1.792, 6.023], [4.286, 1.685, 8.732]]}}, "structure_relaxed_by_dft": {"cubic_cell_side_angstrom": 11.496, "positions_angstrom": {"Ge": [[4.06, 8.77, 10.401], [1.593, 1.292, 10.851], [9.031, 3.225, 9.138], [4.752, 4.605, 7.545], [9.266, 9.801, 0.994], [8.893, 10.102, 7.32], [6.369, 4.805, 10.371], [10.076, 1.435, 11.487], [2.858, 6.982, 8.071], [8.03, 11.453, 3.285], [5.856, 2.257, 5.835], [4.18, 0.421, 0.829], [9.853, 5.915, 8.141], [3.201, 10.486, 3.569], [1.297, 10.223, 9.118], [0.292, 9.474, 6.174]], "O": [[1.556, 1.75, 5.618], [10.319, 4.445, 8.993], [3.462, 7.232, 9.69], [2.474, 2.927, 2.205], [3.72, 3.025, 7.532], [8.123, 9.912, 2.386], [5.776, 9.248, 6.368], [9.721, 8.294, 0.157], [8.455, 2.917, 7.497], [4.025, 8.32, 0.629], [7.884, 3.874, 10.324], [9.238, 6.194, 3.539], [8.413, 8.921, 6.023], [2.915, 9.889, 9.704], [1.589, 9.959, 7.361], [11.255, 6.509, 1.757], [3.182, 5.405, 7.397], [10.895, 1.625, 7.346], [8.102, 5.72, 7.82], [4.127, 8.774, 3.41], [9.653, 1.759, 9.818], [3.392, 8.119, 6.809], [6.883, 6.797, 4.948], [1.239, 8.225, 0.467], [5.659, 1.242, 7.252], [2.557, 0.727, 3.484], [6.924, 0.985, 2.407], [7.054, 10.95, 4.672], [7.187, 1.133, 11.123], [0.417, 5.29, 4.038], [10.667, 9.589, 2.299], [4.456, 4.439, 2.743], [5.644, 4.05, 6.097], [6.882, 4.662, 3.584], [4.702, 1.797, 4.565], [4.427, 10.88, 2.274], [4.989, 10.771, 11.229], [5.731, 6.926, 2.324], [1.089, 6.866, 7.934], [0.237, 2.018, 0.207], [9.124, 2.313, 1.171], [7.614, 9.822, 11.449], [3.456, 10.554, 5.333], [5.612, 4.674, 0.396], [10.433, 6.144, 6.476], [5.413, 4.057, 9.101], [5.486, 6.336, 7.627], [9.499, 3.795, 4.153], [0.478, 4.114, 6.623], [11.418, 10.725, 4.999], [9.631, 0.491, 3.632], [3.06, 0.491, 7.921], [10.57, 9.693, 7.407], [8.139, 9.767, 8.826], [2.463, 0.269, 0.505], [10.052, 11.219, 0.291], [7.474, 2.178, 5.181], [9.81, 7.31, 9.163], [8.546, 0.265, 6.911], [1.642, 9.826, 3.096], [5.625, 9.012, 9.588], [4.846, 2.021, 0.941], [2.422, 5.74, 1.257], [0.098, 9.174, 9.817], [0.533, 7.98, 5.353], [2.72, 2.361, 10.079], [0.767, 0.289, 9.637], [6.757, 6.518, 10.106]], "Te": [[5.339, 8.818, 1.934], [7.129, 2.315, 1.064], [11.166, 7.573, 10.691], [0.026, 11.052, 3.104], [0.82, 6.048, 6.017], [1.499, 7.227, 2.034], [8.266, 5.147, 4.878], [6.968, 7.208, 8.35], [6.759, 10.726, 10.082], [1.086, 2.461, 7.311], [10.54, 4.902, 2.819], [3.581, 4.057, 1.083], [2.891, 2.44, 4.185], [5.364, 5.819, 3.841], [6.901, 9.013, 4.877], [3.975, 9.948, 7.002], [9.26, 1.82, 6.088], [4.273, 1.65, 8.713]]}}, "run_times": ["melt and quench on the learned potential PET-MAD-S 1.6 (with VASP's single points, to correct its pressure), 6 runs (102 atoms): 8,258 to 15,627 s each on 4 vCPUs (AMD EPYC).", "r²SCAN+rVV10 relaxation in VASP, 6 runs (102 atoms): 640 to 2,807 s each on 16 vCPUs (AMD EPYC, Intel Xeon).", "r²SCAN response to a field in VASP, 4 runs (102 atoms): 1,119 to 2,877 s each on 16 vCPUs (AMD EPYC, Intel Xeon).", "r²SCAN+rVV10 force constants in VASP, 4 runs (102 atoms): 1,050 to 1,765 s each on 16 vCPUs (AMD EPYC).", "r²SCAN+rVV10 elastic constants in VASP, 6 runs (102 atoms): 1,983 to 2,851 s each on 16 vCPUs (AMD EPYC).", "HSE06 levels in VASP, 4 runs (102 atoms): 351 to 477 s each on 16 vCPUs (AMD EPYC).", "r²SCAN optical spectrum in VASP, 4 runs (102 atoms): 703 to 1,427 s each on 16 vCPUs (AMD EPYC, Intel Xeon)."]}